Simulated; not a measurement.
{"formula": "GeS2", "space_group": "I4_1/acd", "property": "Bader charges", "method": {"name": "r²SCAN+rVV10, with Bader's analysis of the density", "program": "our DFT code", "known_error": "In our tests on over 100 crystals, our DFT code's and VASP's mean charges of an element differed by 0.01 e in the median, and by about 0.3 e at most, in perchlorates, where our DFT code's match a calculation with all the electrons."}, "notes": ["A Bader charge is not an oxidation state: in a salt it's usually smaller, and in an alloy it also counts how the atoms share the space.", "Our own script averages the atoms' charges, and gives any maximum of the density on a bond between two like atoms of a non-metal or metalloid to those atoms.", "The remaining notes are on the crystal's structure and ground state.", "The gap in r²SCAN+rVV10 is typically 20 to 30% too narrow, by our tests."], "values": {"mean_charges_e": {"Ge": 1.41, "S": -0.71}, "mean_basin_volumes_Å3": {"Ge": 12.8, "S": 29.5}}, "structure": {"origin_choice": 2, "cell": {"a": 11.046, "c": 18.837}, "sites": [["Ge", "32g", 0.0943, 0.1247, 0.3109], ["S", "16d", 0, 0.25, 0.0137], ["S", "16e", 0.2125, 0, 0.25], ["S", "32g", 0.0307, 0.0136, 0.8759]], "relaxed_in": "r²SCAN+rVV10", "starting_structure": "a calculated one from the Materials Project"}, "ground_state": {"method": "r²SCAN+rVV10", "program": "our DFT code", "energy_above_hull_meV_per_atom": 0, "magnetic_order": "none"}, "run_times": {"this_property": ["Our DFT code, r²SCAN+rVV10 single point with Bader charges (48 atoms, 32 k-points): 44 s on 16 vCPUs (AMD EPYC)."]}}